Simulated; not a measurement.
{"formula": "InGa3N4", "space_group": "P3m1", "property": "point defect", "of": {"defect": "In on Ga's site", "site": ["Ga", "1b", "1/3", "2/3", 0.7387]}, "method": {"name": "HSE06 supercell at one k-point, with the atoms held where r²SCAN left them after a search in PBEsol, and corrected for its size", "program": "VASP 6.6.1, with our DFT code for the band gap and the permittivities, and pydefect 0.10.1 for the correction"}, "notes": ["An electron that might trap itself beside it wasn't sought. Only the nearest neighbours are listed, so longer bonds may be left out."], "structure": {"cell": {"a": 3.267, "c": 10.718}, "sites": [["In", "1a", 0, 0, 0], ["Ga", "1a", 0, 0, 0.4997], ["Ga", "1b", "1/3", "2/3", 0.2605], ["Ga", "1b", "1/3", "2/3", 0.7387], ["N", "1a", 0, 0, 0.2031], ["N", "1a", 0, 0, 0.6814], ["N", "1b", "1/3", "2/3", 0.4422], ["N", "1b", "1/3", "2/3", 0.9181]], "relaxed_in": "r²SCAN", "starting_structure": "a calculated one from the Alexandria database"}, "values": {"host_band_gap_eV": 1.86, "stable_charges": [0], "transition_levels": []}, "ground_state": {"method": "r²SCAN", "program": "our DFT code", "energy_above_hull_meV_per_atom": 64, "magnetic_order": "none"}, "notes_on_the_results": {"notes": ["Charges from +2 to −2 were calculated, in a supercell of 72 atoms whose images lie 9.8 Å apart. There, at one mean-value k-point, away from Γ, VASP relaxed 17 defect structures with PBEsol, and then, with r²SCAN, the best at each charge that the defect held. A relaxation stops, often at its first step in the second functional, once it is predicted to gain under 4 meV more in the first or 8 meV in the second, and that gain is counted. One that runs out of steps may have up to 50 meV left. The size correction (after Kumagai and Oba) uses a static permittivity of 10.8 to 11.2 by axis. Of three sites it is on the one that is lowest at a charge of 0, by 0.04 and 0.04 eV in PBEsol. Its other charges were started only there, and on another site its levels may differ.", "VASP then ran HSE06 on two of the defect's structures and on the perfect cell, with the atoms held. Those are the states that were stable in r²SCAN or might become so, and the hybrid hasn't tested any other charge. The valence-band top is the perfect cell's highest level, moved by r²SCAN's step from its k-point to the true top, and the gap of 1.9 eV is HSE06's by our DFT code.", "The defect is neutral at every Fermi level, with no level found in the gap. No positive state was found to be stable in the gap (though the crossing (+1/0) lies only 0.02 eV inside the valence band). No negative state was found to be stable in the gap.", "Counting from the valence-band top, the study from r²SCAN's energies, in the same gap, has no level in the gap.", "At a charge of 0, it has 4 N at 2.10 to 2.14 Å, where Ga had 4 N at 1.92 to 1.98 Å.", "The remaining notes are on the crystal's structure and ground state.", "At its size, the gap in r²SCAN is typically 20 to 40% too narrow, by our tests, and can be under half the real one."], "on_the_method": {"known_error": "This sort of defect wasn't checked systematically, but donors' levels deeper than 0.1 eV were 0.3 eV from measured ones on average, and anion vacancies' 0.5 eV."}}, "run_times": {"this_property": ["Our DFT code, r²SCAN single point (8 atoms, 144 k-points): 4 s on 4 vCPUs (AMD EPYC).", "Our DFT code, HSE06 single point (8 atoms, 192 k-points): 21 s on 16 vCPUs (AMD EPYC).", "Our DFT code, r²SCAN single point with band energies (8 atoms, 225 k-points, bands at 4 k-points): 5 s on 4 vCPUs (AMD EPYC).", "Our DFT code, r²SCAN DFPT Γ-point phonons, permittivity and Born charges with their ground state (8 atoms, 225 k-points, 972-point k-mesh for the density and further k-points of its own for the field's response): 68 s on 16 vCPUs (AMD EPYC).", "pydefect, finite-size charge corrections, 16 runs: 2 to 3 s each on 4 vCPUs (AMD EPYC), summing to 41 s.", "Its runs, timed or not, include those on the perfect crystal, and the semilocal search for the defect's structures."]}}